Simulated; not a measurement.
{"formula": "ZrTi2Ge", "space_group": "Cmcm", "property": "orbital make-up of the electronic states", "method": {"name": "r²SCAN, with Löwdin's projections of the states", "program": "our DFT code", "known_error": "In our tests on 61 crystals, our DFT code and VASP agreed within 0.05 eV on a centre and 1 point on a share nine times in ten, but another choice of orbitals often changes a share by 10 to 60% of itself, and typically moves a centre by 0.1 eV, or by 0.3 for an early metal's d and 0.7 for a metal's p."}, "notes": ["Our DFT code projects the states on free atoms' orbitals, made orthogonal by Löwdin's method, and our own script averages over energy, so counts and shares are approximate.", "A shell's centre is the mean energy of the middle 80% of its filled states, over all its element's atoms, and its marks are the means around their 10% and 90% points. Its count includes its share of the bonds, so a formally empty shell has one too.", "Energies are from the Fermi level, and states are counted down to −17 eV. A shell may have gaps between its marks, so its centre is a mean and needn't be a level. Weight in a distant band can pull a mark far out, and the centre too.", "Densities of states are of both spins, and are converged to about 5%, except beside narrow peaks and in dips. Those at the Fermi level are averaged over about 0.1 eV, so beside a steep edge they take in its tail.", "The rest of the states lies in shells that aren't named, such as most elements' outer s, or in no orbital, as between the atoms. Most metals' empty p shells aren't projected on, so their neighbours' counts and shares take in part of that weight."], "caution": "The crystal's structure or ground state is in some doubt; see the notes after the results.", "structure": {"cell": {"a": 3.853, "b": 19.504, "c": 3.843}, "sites": [["Zr", "4c", 0, 0.1962, 0.25], ["Ti", "4c", 0, 0.5566, 0.25], ["Ti", "4c", 0, 0.9419, 0.25], ["Ge", "4c", 0, 0.341, 0.25]], "relaxed_in": "r²SCAN", "starting_structure": "a calculated one from the Alexandria database"}, "values": {"filled_shells": {"Zr 4d": {"electrons_per_atom": 3.1, "centre_eV": -1.69, "lower_mark_eV": -5.4, "upper_mark_eV": -0.3}, "Ti 3d": {"electrons_per_atom": 2.9, "centre_eV": -1.18, "lower_mark_eV": -2.8, "upper_mark_eV": -0.3}, "Ge 4s": {"electrons_per_atom": 1.4, "centre_eV": -8.85, "lower_mark_eV": -9.5, "upper_mark_eV": -6.6}, "Ge 4p": {"electrons_per_atom": 3.2, "centre_eV": -2.67, "lower_mark_eV": -4.3, "upper_mark_eV": -1.2}}, "states_at_the_fermi_level_per_eV_per_atom": 0.69, "mean_states_per_eV_per_atom_in_ranges_from_the_fermi_level": {"−1.5 to 0 eV": 1.08, "−0.3 to 0 eV": 0.93, "0 to 0.3 eV": 0.53, "0 to 1.5 eV": 0.71}, "shares_at_the_fermi_level_percent": {"Ti 3d": 61, "Zr 4d": 26, "Ge 4p": 4, "the rest": 8}, "states_at_the_fermi_level_per_eV_per_atom_of_its_element": {"Zr 4d": 0.72, "Ti 3d": 0.84, "Ge 4s": 0.007, "Ge 4p": 0.11}}, "ground_state": {"method": "r²SCAN", "program": "our DFT code", "energy_above_hull_meV_per_atom": 4, "magnetic_order": "antiferromagnetic"}, "notes_on_the_results": {"notes": ["Within 1.5 eV of the Fermi level the density of states, per eV and atom and averaged over about 0.1 eV, is highest (1.30) at −0.65 eV. It stays above half of that from −2.18 to +0.03 eV, which reaches beyond those 1.5 eV. Within 1.5 eV of the Fermi level it is lowest (0.38) at +0.40 eV.", "The remaining notes are on the crystal's structure and ground state.", "Only some starts reach its moments, and DFT often gives such a metal moments that the real one lacks, so this one's may not be real."]}, "run_times": {"this_property": ["Our DFT code, r²SCAN single point with density of states (16 atoms, 243 k-points, 1,156-point k-mesh for the density of states, spin-polarised): 74 s on 16 vCPUs (AMD EPYC)."]}}